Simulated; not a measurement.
{"formula": "LaP5O14", "space_group": "P2_1/c", "property": "spin–orbit splittings at the band edges", "method": {"name": "r²SCAN with spin–orbit coupling", "program": "dft", "known_error": "In our tests on 11 semiconductors with no atom heavier than tellurium, r²SCAN's split-off energies were typically 5% under the measured ones (in Carrier and Wei, arXiv:cond-mat/0403409), while its gaps are usually too narrow, and its spin splittings have had only one test against measurement (Sakano et al., arXiv:1205.3005)."}, "notes": ["The bands, and so the gap, were made self-consistent with spin–orbit coupling, with no atom moved.", "The crystal has an inversion, which with time reversal keeps every level twofold, so no band's spins are split.", "Coordinates of k are in the reciprocal axes of the conventional cell.", "The remaining notes are on the crystal's structure and ground state.", "The gap in r²SCAN is typically 20 to 30% too narrow, by our tests."], "values": {"r²SCAN_gap_without_the_coupling_eV": 6.04, "r²SCAN_gap_with_the_coupling_eV": 5.95, "valence_top_at": "Γ", "conduction_bottom_at": "near k = (0.5, 0.33, −0.33)", "valence_spin_splitting_meV": 0, "valence_spin_splitting_coefficient_α_eV_Å": 0, "conduction_spin_splitting_meV": 0, "conduction_spin_splitting_coefficient_α_eV_Å": 0}, "structure": {"cell": {"a": 8.828, "b": 9.157, "c": 13.162, "beta": 90.67}, "sites": [["La", "4e", 0.2233, 0.1896, 0.0016], ["P", "4e", 0.0102, 0.5081, 0.7071], ["P", "4e", 0.1874, 0.7485, 0.4996], ["P", "4e", 0.2528, 0.5481, 0.1639], ["P", "4e", 0.2767, 0.5521, 0.8376], ["P", "4e", 0.4919, 0.0025, 0.8226], ["O", "4e", 0.0351, 0.6844, 0.992], ["O", "4e", 0.0824, 0.1187, 0.8466], ["O", "4e", 0.0866, 0.1125, 0.1539], ["O", "4e", 0.0882, 0.5665, 0.2043], ["O", "4e", 0.1328, 0.5989, 0.7741], ["O", "4e", 0.211, 0.589, 0.498], ["O", "4e", 0.27, 0.0935, 0.3831], ["O", "4e", 0.2747, 0.6915, 0.1007], ["O", "4e", 0.2824, 0.0877, 0.6087], ["O", "4e", 0.2971, 0.682, 0.9139], ["O", "4e", 0.3605, 0.5793, 0.2563], ["O", "4e", 0.4144, 0.582, 0.767], ["O", "4e", 0.4171, 0.1143, 0.1295], ["O", "4e", 0.4236, 0.1207, 0.883]], "relaxed_in": "r²SCAN", "starting_structure": "a calculated one from the Materials Project"}, "ground_state": {"method": "r²SCAN", "program": "dft", "energy_above_hull_meV_per_atom": 0, "magnetic_order": "none"}, "notes_on_the_results": {"notes": ["Without the coupling, neither edge is a threefold level that lies clear of the other bands, so no split-off energy is given."]}, "run_times": {"this_property": ["r²SCAN+SOC single point with band energies (80 atoms, 12 k-points, with a search for the band edges over many further k-points): 1.9 min on 16 vCPUs (AMD EPYC)."]}}